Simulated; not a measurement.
{"formula": "CaNiPt3O8", "space_group": "R-3m", "property": "relaxed structure and formation energy", "method": {"name": "r²SCAN+U (U = 2.4 eV on Ni)", "program": "our DFT code", "known_error": "On oxides and halides with a U in our tests, it missed measured formation enthalpies by 0.03 eV per atom and volumes by 1% on average. Its competing phases and elements may have used any of our builds. Put on one zero, their energies agreed within 0.13 meV per atom in nine of ten, but about one magnetic run in fifty ended in another state."}, "notes": ["A learned potential took the relaxation's first steps, and DFT finished it. No distortion of lower symmetry was looked for, except any that an order of spins or orbitals brings, so the crystal may be unstable against one.", "The values with spin–orbit coupling rest on a further run, with no atom moved and the spins started along c. All the others leave it out. In our tests on six compounds, our DFT code and VASP differed by 0.01 eV per atom on average in the coupling's effect on the formation energy.", "The hull is built from a list of measured and predicted phases of these elements, in the same method. Most of those were relaxed by a learned potential and then loosely by DFT, which in a few left the potential's cell as it was.", "The energies of the metals with a U, and of O₂, F₂ and Cl₂, each have a shift that is fitted to measured formation enthalpies.", "A label such as O1 counts that element's sites, in the structure's order.", "The formation energy is relative to fcc Ca, Ni's fitted energy, fcc Pt and O₂'s fitted energy.", "Our list of phases has no other structure of this formula, so none was compared.", "Its gap is called direct or indirect in the zone of the magnetic cell, which is twice as large as the crystal's primitive cell and folds its bands.", "In our tests on oxides of divalent Mn or Ni, the gap in r²SCAN with a U was mostly too narrow, by up to 1.8 eV.", "r²SCAN+U can choose the wrong magnetic order, or give one to a crystal that really has none."], "values": {"formation_energy_eV_per_atom": -1.245, "energy_above_hull_meV_per_atom": 13, "band_gap_eV": 2.24, "gap_is_direct": false, "least_direct_gap_eV": 2.25, "density_g_per_cm3": 7.54, "volume_Å3_per_atom": 13.75, "magnetic_order": "antiferromagnetic", "kind_of_order_is_decided_in_this_method": true, "net_moment_μB_per_formula_unit": 0.0, "formation_energy_with_spin_orbit_eV_per_atom": -1.263, "band_gap_with_spin_orbit_eV": 2.25, "dimensions_of_bonding": 3, "is_polar": false, "nearest_neighbours_Å": {"Pt–O": 2.03, "Ni–O": 2.11, "Ca–O": 2.41}, "neighbours": {"Ca": "6 O at 2.41 Å [CaO₆ octahedron, angles 76 to 104°]", "Ni": "6 O at 2.11 Å [NiO₆ octahedron, angles 82 to 98°]", "Pt": "6 O at 2.03 Å [PtO₆ octahedron, angles 81 to 99°]", "O1": "3 Pt at 2.03 Å", "O2": "2 Pt at 2.03 Å, 1 Ni at 2.11 Å and 1 Ca at 2.41 Å"}, "shortest_distances_of_other_pairs_Å": {"Ni–Pt": 3.09, "Pt–Pt": 3.09, "Ca–Pt": 3.24}, "lowest_mixture_of_other_formulas": [{"formula": "Ca2Pt3O8", "space_group": "R-3m", "share_of_atoms": 0.5, "formation_energy_eV_per_atom": -1.634, "structure_is_from": "the Materials Project"}, {"formula": "PtO2", "space_group": "Pnnm", "share_of_atoms": 0.346, "formation_energy_eV_per_atom": -0.724, "structure_is_from": "the Materials Project"}, {"formula": "NiO", "space_group": "Fm-3m", "share_of_atoms": 0.154, "formation_energy_eV_per_atom": -1.234, "structure_is_from": "the Materials Project"}], "energy_above_that_mixture_meV_per_atom": 13}, "structure": {"cell": {"a": 6.175, "c": 16.237}, "sites": [["Ca", "3a", 0, 0, 0], ["Ni", "3b", 0, 0, 0.5], ["Pt", "9d", 0.5, 0, 0.5], ["O", "6c", 0, 0, 0.2259], ["O", "18h", 0.1607, 0.8393, 0.1036]], "relaxed_in": "r²SCAN+U (U = 2.4 eV on Ni)", "before_relaxation": {"source": "a calculated one, made by putting other elements into a structure from the Materials Project or the Crystallography Open Database and relaxing it with the learned potential PET-OMat", "space_group": "R-3m", "cell": {"a": 6.242, "c": 16.365}, "sites": [["Ca", "3a", 0, 0, 0], ["Ni", "3b", 0, 0, 0.5], ["Pt", "9d", 0.5, 0, 0.5], ["O", "6c", 0, 0, 0.2254], ["O", "18h", 0.1603, 0.8397, 0.1035]]}}, "notes_on_the_results": {"notes": ["Through its 6 O, Ca shares edges with 6 Pt, and corners with 6 Ni. Through its 6 O, Ni shares edges with 6 Pt, and corners with 6 Ca. Through its 6 O, Pt shares edges with 2 Ca, 2 Ni and 4 Pt.", "Occupations of the d shells' natural orbitals, out of 1 for each spin, with U = 2.4 eV on Ni: Ni, majority 1.00 × 5 and minority 1.00 × 3, 0.13 × 2."]}, "run_times": {"relaxation_and_ground_state": ["Our DFT code, r²SCAN+U single point, 5 runs: from 6 s (13 atoms, 4×4×4 k-mesh, light settings) to 20 s (13 atoms, 6×6×6 k-mesh, spin-polarised) on 4 vCPUs (AMD EPYC), summing to 64 s.", "Our DFT code, r²SCAN+U single point, 3 runs (26 atoms, spin-polarised): from 9 s (32 k-points, light settings) to 24 s (108 k-points) on 16 vCPUs (AMD EPYC), summing to 46 s.", "Our DFT code, r²SCAN+U relaxation (13 atoms, 4×4×4 k-mesh, spin-polarised, 4 steps): 8 s on 16 vCPUs (AMD EPYC).", "Our DFT code, r²SCAN+U single point with band energies, 4 runs (26 atoms, spin-polarised): from 14 s (24 k-points, bands at 12 k-points) to 44 s (108 k-points, bands at 63 k-points) on 16 vCPUs (AMD EPYC), summing to 2.2 min.", "Our DFT code, r²SCAN+U+SOC single point with band energies (26 atoms, 24 k-points, bands at 12 k-points): 43 s on 16 vCPUs (AMD EPYC).", "Together these used 66 vCPU-minutes."]}}